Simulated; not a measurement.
{"material": "amorphous SiO₂/largely crystalline HfO₂ with an oxide layer of 50% Al and 50% B", "family": "dipole layers between amorphous silica and largely crystalline hafnia", "design": {"dopant": "Al", "codopant": "B", "share": 50}, "added_cations_1e14_per_cm2": {"Al": 3.63, "B": 3.63}, "method": "Learned potentials made this structure. NEP89 quenched the two films, and PET-MAD relaxed them, and then, with every mass set to 25 u, melted the middle of the stack at 5000 K, held it at 3200 K for 4.5 ps, cooled it to 1400 K in 9 ps and then to 100 K, and relaxed it. r²SCAN at 500 eV (PAW, Γ point, dipole correction) then relaxed it for up to 12 steps, towards 0.12 eV/Å. Atoms tagged 0 stayed where the potentials put them, and those tagged 2 moved as one body. The undoped stacks' and crystalline oxides' values were calculated beforehand in the DFT code, with the same PAW files. A threshold shift is the vacuum step of a blank, which is the same stack with a layer of HfO₂, less this stack's.", "check_against_measurements": "This method missed its check: for six elements, differences between mean shifts were 0.32 V off, where 0.25 was allowed and predicting no change gives 0.44. That supports a large change's direction, and not its size. The other quantities are unchecked. Measured with Al alone, in other stacks: +40 mV for each 10¹⁴/cm² (Suarez-Segovia et al., IEEE Electron Device Letters), and +0.12 V for 0.56 nm of its oxide (Zheng et al., IEEE Transactions on Electron Devices, 2022). No measured shift was compared for B.", "limits": "There is no silicon channel, gate metal or fixed charge, and the layer was put at the interface by hand. The potentials have no explicit long-range electrostatics. PET-MAD's energies favour large dipoles more than r²SCAN's do, so it probably exaggerates differences between layers. The slab's free faces can set its gap. The melt's height is fixed by an assumed volume for each oxide, which the added thickness mostly repeats.", "note": "This is one small glass. Its step scatters from glass to glass by 0.6 to 1.2 V, depending on the layer, so only the mean of many is a prediction. A state's shares are as the DFT code divides it among the atoms, and another division would give other shares.", "zero_of_the_shifts": "The blank only adds HfO₂ to HfO₂, which should shift nothing, yet its vacuum step lies 0.26 ± 0.05 V from that of the stack with no layer, for an unknown cause. So the zero of these shifts is unsure by about that much, and those from the blank were mostly more negative than the measured ones.", "threshold_shift_of_all_cells_V": {"mean": 0.003, "standard_error": 0.094, "cells": 128, "mean_from_the_stack_with_no_layer": 0.268}, "r2SCAN": {"vacuum_step_hafnia_less_silica_eV": -0.357, "slab_gap_eV": 4.273, "highest_filled_state_shares": {"O": 0.94, "Si": 0.01, "Hf": 0.03, "Al": 0.01, "B": 0.01}, "lowest_empty_state_shares": {"O": 0.48, "Si": 0.06, "Hf": 0.43, "Al": 0.01, "B": 0.02}, "threshold_shift_V": -0.873, "largest_force_left_eV_per_angstrom": 0.617, "dopants": {"Al": {"effective_coordination_number": 4.26, "oxygen_bond_angstrom": 1.828, "share_of_its_oxygens_on_Si": 0.06, "share_of_its_oxygens_on_Hf": 0.88}, "B": {"effective_coordination_number": 2.97, "oxygen_bond_angstrom": 1.386, "share_of_its_oxygens_on_Si": 0.17, "share_of_its_oxygens_on_Hf": 0.75}}, "Si_O_Si_bridges": 43, "oxygens_on_one_Si": 8, "O_O_bonds": 0}, "structure_from_the_learned_potentials": {"cell_angstrom": [10.5, 10.5, 29.0], "elements": "O Si O O Si Si O O O O O Si O Si O Si O O Si O O O O Si Si O Si O Si O Si O O O Si Si O O Si O O O Si O Si O Si Si Si O O O Si Si O O O Si O O O O O O O Si O O O O O O O O O Hf Hf O O O O O O O O Hf O O O O O O O Hf O O O O O O Hf Hf O O O O Hf O Hf Hf O O O Hf Hf O O O O Hf O O O Hf O Hf O O O Hf Hf Hf O Hf O Hf O Hf Hf Hf Hf O O Hf O Al B O O O O Al B B O O O O Al O B O O Al", "tags": "10000011001001100010110110111100101010111001000100110000111000100000101021221112222212211222121221111221111112211112122111212222222222111122111111111111111111111111", "positions_angstrom": [[8.336, 9.348, 9.86], [5.124, 1.172, 6.505], [5.323, 3.706, 8.843], [8.865, 1.651, 6.208], [7.66, 2.62, 6.727], [10.136, 1.412, 7.178], [7.595, 1.649, 12.634], [3.828, 0.551, 10.733], [8.237, 4.099, 6.474], [4.528, 6.225, 8.849], [9.274, 10.285, 12.069], [8.641, 9.618, 8.335], [7.549, 8.554, 5.483], [3.676, 2.223, 13.668], [3.181, 3.226, 12.494], [0.167, 6.698, 8.869], [8.772, 8.165, 7.633], [3.753, 8.69, 9.31], [3.408, 10.25, 9.516], [9.89, 0.076, 8.056], [9.821, 4.347, 10.291], [5.112, 2.948, 17.249], [0.75, 8.021, 8.073], [8.24, 9.272, 11.441], [0.793, 1.855, 14.486], [2.434, 0.303, 8.368], [5.48, 8.401, 11.866], [6.022, 7.715, 13.191], [2.312, 3.782, 11.263], [3.358, 4.378, 10.22], [5.025, 7.752, 8.893], [9.002, 6.321, 5.664], [6.147, 1.796, 10.558], [10.246, 2.674, 8.206], [9.148, 1.379, 12.176], [6.013, 2.256, 9.04], [10.281, 1.893, 13.171], [3.163, 4.462, 7.445], [10.342, 2.89, 9.854], [1.402, 5.022, 11.763], [6.505, 9.905, 11.816], [3.552, 1.296, 6.124], [1.809, 5.321, 7.143], [0.263, 0.92, 15.671], [9.44, 5.14, 6.693], [1.423, 5.681, 8.696], [2.34, 0.419, 6.759], [10.388, 5.456, 11.344], [8.935, 7.883, 6.024], [7.305, 10.165, 7.61], [2.336, 1.394, 14.088], [9.563, 5.412, 12.7], [4.047, 4.688, 8.837], [1.264, 8.144, 6.524], [5.156, 1.198, 8.143], [0.493, 4.634, 6.423], [5.863, 7.908, 10.324], [6.176, 1.118, 12.027], [9.373, 1.864, 10.638], [9.471, 5.82, 8.17], [0.996, 1.225, 6.353], [10.416, 8.448, 5.62], [8.301, 7.907, 12.177], [2.024, 6.709, 6.277], [6.22, 2.295, 6.015], [6.49, 9.203, 6.562], [7.465, 2.416, 8.331], [5.609, 8.139, 7.417], [10.383, 6.852, 10.449], [2.268, 9.375, 6.236], [1.363, 2.725, 10.435], [5.518, 10.246, 5.827], [4.512, 5.069, 23.467], [8.204, 4.052, 15.28], [6.996, 10.318, 21.699], [8.471, 3.318, 23.086], [4.455, 6.896, 19.412], [5.659, 8.706, 19.848], [7.792, 3.769, 18.086], [1.747, 3.315, 21.7], [4.514, 8.567, 23.464], [6.994, 3.319, 21.704], [9.719, 3.327, 21.499], [4.515, 1.568, 23.464], [3.002, 7.43, 16.561], [5.882, 5.069, 21.994], [4.472, 10.32, 21.507], [6.149, 5.452, 15.437], [0.915, 10.269, 18.166], [1.747, 6.815, 21.703], [2.072, 1.563, 23.514], [9.766, 1.57, 23.452], [8.366, 8.513, 19.465], [0.633, 5.066, 21.986], [5.444, 7.227, 17.728], [7.326, 8.569, 23.515], [2.071, 5.063, 23.516], [8.515, 1.453, 19.031], [0.861, 6.13, 15.136], [8.913, 9.649, 17.355], [1.681, 8.201, 17.987], [0.636, 8.564, 21.983], [4.468, 6.82, 21.508], [2.702, 6.21, 18.971], [2.82, 3.377, 18.995], [6.224, 10.469, 17.907], [6.647, 1.9, 18.11], [0.445, 1.618, 19.898], [7.004, 8.642, 17.894], [0.637, 1.564, 21.983], [7.327, 1.567, 23.514], [4.279, 2.917, 15.001], [6.504, 8.351, 15.791], [9.648, 10.151, 19.229], [9.566, 3.288, 19.378], [2.072, 8.566, 23.514], [0.449, 3.245, 17.852], [6.996, 6.818, 21.704], [1.749, 10.316, 21.698], [10.008, 4.897, 14.561], [0.398, 6.581, 17.864], [3.66, 7.286, 14.18], [9.765, 5.07, 23.46], [9.577, 6.755, 19.396], [9.767, 8.567, 23.455], [8.472, 6.816, 23.087], [4.467, 3.324, 21.509], [9.719, 6.819, 21.498], [7.325, 5.068, 23.517], [3.217, 3.314, 23.093], [8.473, 10.317, 23.084], [5.884, 1.568, 21.992], [9.722, 10.319, 21.498], [3.219, 10.314, 23.09], [3.308, 4.412, 16.602], [4.961, 7.029, 15.724], [5.684, 2.047, 19.793], [1.779, 4.871, 17.88], [3.219, 6.814, 23.093], [5.885, 8.569, 21.992], [1.77, 1.611, 18.416], [3.238, 8.654, 19.242], [0.38, 4.961, 19.839], [7.824, 7.959, 14.184], [0.772, 3.401, 14.916], [10.06, 9.834, 15.95], [7.49, 5.189, 15.316], [1.854, 8.425, 13.45], [8.365, 5.033, 19.873], [5.286, 5.007, 19.804], [9.007, 9.354, 14.662], [1.833, 7.582, 15.068], [4.242, 3.455, 16.278], [3.122, 8.119, 13.18], [0.919, 8.727, 16.128], [0.394, 8.42, 19.807], [3.451, 0.804, 18.942], [4.964, 1.366, 13.051], [4.309, 9.975, 19.654], [7.948, 6.299, 18.011], [7.835, 5.066, 18.58], [3.883, 8.553, 12.084], [8.385, 6.297, 15.08], [4.46, 3.419, 19.66]]}, "structure_after_r2SCAN": {"cell_angstrom": [10.5, 10.5, 29.0], "elements": "O Si O O Si Si O O O O O Si O Si O Si O O Si O O O O Si Si O Si O Si O Si O O O Si Si O O Si O O O Si O Si O Si Si Si O O O Si Si O O O Si O O O O O O O Si O O O O O O O O O Hf Hf O O O O O O O O Hf O O O O O O O Hf O O O O O O Hf Hf O O O O Hf O Hf Hf O O O Hf Hf O O O O Hf O O O Hf O Hf O O O Hf Hf Hf O Hf O Hf O Hf Hf Hf Hf O O Hf O Al B O O O O Al B B O O O O Al O B O O Al", "tags": "10000011001001100010110110111100101010111001000100110000111000100000101021221112222212211222121221111221111112211112122111212222222222111122111111111111111111111111", "positions_angstrom": [[8.341, 9.363, 9.865], [5.124, 1.172, 6.505], [5.323, 3.706, 8.843], [8.865, 1.651, 6.208], [7.66, 2.62, 6.727], [10.136, 1.412, 7.178], [7.6, 1.602, 12.574], [3.759, 0.514, 10.774], [8.237, 4.099, 6.474], [4.528, 6.225, 8.849], [9.33, 10.274, 12.031], [8.641, 9.618, 8.335], [7.549, 8.554, 5.483], [3.648, 2.135, 13.611], [3.178, 3.152, 12.449], [0.167, 6.698, 8.869], [8.772, 8.165, 7.633], [3.753, 8.69, 9.31], [3.365, 10.231, 9.541], [9.89, 0.076, 8.056], [9.802, 4.344, 10.304], [4.929, 3.061, 17.248], [0.75, 8.021, 8.073], [8.273, 9.235, 11.454], [0.8, 1.762, 14.306], [2.434, 0.303, 8.368], [5.477, 8.321, 11.81], [6.046, 7.532, 13.038], [2.334, 3.756, 11.23], [3.399, 4.426, 10.25], [5.025, 7.752, 8.893], [9.002, 6.321, 5.664], [6.111, 1.737, 10.542], [10.246, 2.674, 8.206], [9.139, 1.363, 12.09], [6.013, 2.256, 9.04], [10.259, 2.023, 13.029], [3.163, 4.462, 7.445], [10.34, 2.898, 9.836], [1.405, 4.968, 11.761], [6.502, 9.852, 11.817], [3.552, 1.296, 6.124], [1.809, 5.321, 7.143], [0.134, 0.816, 15.395], [9.44, 5.14, 6.693], [1.423, 5.681, 8.696], [2.34, 0.419, 6.759], [10.412, 5.452, 11.336], [8.935, 7.883, 6.024], [7.305, 10.165, 7.61], [2.31, 1.237, 13.9], [9.624, 5.442, 12.719], [4.047, 4.688, 8.837], [1.264, 8.144, 6.524], [5.156, 1.198, 8.143], [0.493, 4.634, 6.423], [5.903, 7.92, 10.264], [6.17, 1.058, 12.009], [9.36, 1.844, 10.559], [9.471, 5.82, 8.17], [0.996, 1.225, 6.353], [10.416, 8.448, 5.62], [8.336, 7.842, 12.124], [2.024, 6.709, 6.277], [6.22, 2.295, 6.015], [6.49, 9.203, 6.562], [7.465, 2.416, 8.331], [5.609, 8.139, 7.417], [10.414, 6.846, 10.452], [2.268, 9.375, 6.236], [1.376, 2.745, 10.366], [5.518, 10.246, 5.827], [4.315, 5.064, 23.141], [8.308, 3.869, 15.084], [6.799, 10.313, 21.373], [8.274, 3.313, 22.76], [4.191, 6.892, 19.144], [5.502, 8.593, 19.564], [7.555, 3.757, 17.835], [1.55, 3.31, 21.374], [4.317, 8.562, 23.137], [6.796, 3.314, 21.378], [9.522, 3.322, 21.173], [4.318, 1.563, 23.138], [2.893, 7.621, 16.254], [5.684, 5.064, 21.668], [4.275, 10.315, 21.18], [6.256, 5.268, 15.202], [0.685, 10.296, 17.817], [1.55, 6.81, 21.376], [1.875, 1.558, 23.188], [9.569, 1.565, 23.126], [8.189, 8.518, 19.155], [0.436, 5.06, 21.659], [5.246, 7.101, 17.511], [7.129, 8.564, 23.189], [1.874, 5.058, 23.189], [8.288, 1.454, 18.797], [1.006, 5.799, 15.357], [8.6, 9.787, 17.087], [1.501, 8.279, 17.736], [0.439, 8.559, 21.657], [4.271, 6.815, 21.182], [2.418, 6.326, 18.572], [2.63, 3.478, 18.47], [5.744, 10.391, 17.851], [6.489, 1.81, 17.888], [0.245, 1.652, 19.554], [6.73, 8.547, 17.672], [0.44, 1.559, 21.656], [7.13, 1.562, 23.188], [4.117, 2.824, 15.0], [6.369, 8.112, 15.632], [9.451, 10.173, 18.938], [9.371, 3.322, 19.072], [1.875, 8.561, 23.188], [0.206, 3.327, 17.505], [6.798, 6.813, 21.378], [1.552, 10.311, 21.371], [10.072, 4.709, 14.489], [0.14, 6.658, 17.607], [3.686, 6.828, 13.894], [9.568, 5.065, 23.134], [9.347, 6.767, 19.111], [9.57, 8.562, 23.129], [8.275, 6.811, 22.761], [4.27, 3.318, 21.183], [9.522, 6.814, 21.172], [7.128, 5.063, 23.191], [3.02, 3.309, 22.767], [8.276, 10.312, 22.758], [5.687, 1.562, 21.666], [9.525, 10.314, 21.172], [3.022, 10.309, 22.764], [3.614, 4.836, 16.275], [4.737, 6.617, 15.576], [5.524, 2.009, 19.522], [1.499, 5.002, 17.446], [3.022, 6.809, 22.767], [5.688, 8.564, 21.666], [1.577, 1.662, 18.088], [3.134, 8.76, 18.847], [0.183, 4.969, 19.498], [7.733, 7.735, 14.134], [0.932, 3.27, 14.845], [9.81, 9.792, 15.725], [7.586, 5.026, 15.173], [1.846, 8.119, 13.316], [8.16, 5.024, 19.617], [5.055, 5.005, 19.477], [8.703, 9.328, 14.477], [1.653, 7.455, 14.946], [4.244, 3.595, 16.154], [3.127, 7.788, 13.061], [0.588, 8.585, 15.842], [0.209, 8.459, 19.504], [3.226, 0.893, 18.672], [4.985, 1.329, 13.053], [4.314, 10.061, 19.158], [7.702, 6.294, 17.774], [7.592, 5.053, 18.343], [3.881, 8.417, 12.042], [8.511, 6.132, 15.06], [4.3, 3.397, 19.183]]}, "run_times": ["melt and quench of 2 cells with the learned potential PET-MAD, 64 runs (164 atoms): 2,103 to 6,297 s each on 4 vCPUs (AMD EPYC, Intel Xeon).", "r²SCAN relaxation, 128 runs (164 atoms): 118 to 925 s each on 16 vCPUs (AMD EPYC, Intel Xeon).", "HSE06 single point, 4 runs (164 atoms): 369 to 558 s each on 16 vCPUs (AMD EPYC)."]}